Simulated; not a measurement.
{"material": "amorphous La₀.₇Si₀.₃O₁.₄₁N₀.₁₆ on GaN", "family": "amorphous insulators on GaN and silicon carbide", "design": {"channel": "GaN", "host": "La", "guest": "Si", "share": 0.3, "nitrogen": 0.1}, "what": "one periodic stack of amorphous La₀.₇Si₀.₃O₁.₄₁N₀.₁₆ and GaN(0001), with two interfaces", "formula": "Ga120La28H18N128O63Si12", "method": "Quenched from the melt with the learned potential PET-MAD, and partly relaxed in r²SCAN with the channel's inner planes held. The barriers use this stack's line-up, HSE06 edges for the channel, and dielectric-dependent PBE0 edges for the vibrating glass. The channel is two mirrored halves, whose backs are capped with hydrogen and face each other across a gap.", "check_against_measurements": {"summary": "Barriers for holes were compared with 18 photoemission values from three groups, mostly of simple oxides on GaN. A change of insulator within one group's values was 0.63 eV off, against 1.03 eV for predicting no change, but among the metal oxides alone it was hardly better than predicting no change. Barriers for electrons failed the same check (1.6 eV off, no better than no change), and oxynitrides, the interface's own dipole and the other properties are unchecked.", "properties": {"barrier for holes": {"bar": "missed, with an error in a change of 0.63 eV, where 0.5 was allowed and predicting no change gives 1.03", "least_change_taken_as_resolved": "0.65 eV"}}, "failed": {"barrier for electrons": "an error in a change of 1.63 eV, against a bar of 0.50 and 1.60 for predicting no change"}}, "known_limit": "Against 12 measured cases on GaN and SiC, ten of this method's conduction edges were within about 0.8 eV, as often high as low. MgO's was about 3 eV too low, and that of an oxide of Al and Ti 1.5 eV too high. So a change in the barrier for electrons between insulators was no better than predicting none.", "caveats": ["By our own rule, a cell is partly crystallised if its cations' strongest Bragg peak is over half a perfect crystal's. Glassy ones have 0.15 to 0.4 of it, and some lie between.", "The hybrid's gaps of these glasses can miss those of real films by about 2 eV either way. Silica's is 9.9 eV against a measured 8.9 (Afanas'ev and Stesmans, 2000), and MgO's barriers on GaN are 2.3 eV for holes and 0.1 for electrons, against a measured 1.2 and 2.8 (Supardan and colleagues, 2019)."], "against_photoemission": "This very pair wasn't compared. In the check's La₂O₃ on GaN, the barrier for holes is 0.97 eV below one group's measured value. Nitrogen moves the valence edge, and this design may miss by another amount.", "quench_ps": 13.8, "partly_crystallised": false, "strongest_bragg_peak_of_the_cations": 0.24, "barriers_ev": {"electrons": 2.252, "holes": -0.074}, "r2scan_gap_at_one_k_point_ev": 1.31, "largest_force_left_ev_angstrom": 0.282, "structure_from_learned_potential": {"lattice_angstrom": [[9.567, 5.524, 0.0], [-9.567, 5.524, 0.0], [0.0, 0.0, 46.662]], "sites_fractional": [["Ga", 0.0002, 0.4999, 0.597], ["Ga", 0.1722, 0.8374, 0.6], ["Ga", 0.0013, 0.0005, 0.601], ["Ga", 0.1662, 0.3299, 0.5984], ["Ga", 0.3297, 0.6634, 0.5975], ["Ga", 0.3326, 0.1687, 0.6034], ["Ga", 0.5016, 0.4995, 0.5937], ["Ga", 0.6649, 0.8334, 0.6017], ["Ga", 0.5018, 0.9972, 0.6008], ["Ga", 0.664, 0.3307, 0.6027], ["Ga", 0.8452, 0.667, 0.6017], ["Ga", 0.8376, 0.1714, 0.6041], ["N", 0.1677, 0.669, 0.5852], ["N", 0.3386, 0.006, 0.5887], ["N", 0.168, 0.1642, 0.5864], ["N", 0.3336, 0.4975, 0.586], ["N", 0.5005, 0.8304, 0.586], ["N", 0.4965, 0.3306, 0.587], ["N", 0.6732, 0.6679, 0.5898], ["N", 0.832, 0.9999, 0.5891], ["N", 0.6686, 0.1659, 0.5887], ["N", 0.8291, 0.4964, 0.5871], ["N", 0.0031, 0.8357, 0.587], ["N", 0.0008, 0.3324, 0.5867], ["Ga", 0.1668, 0.6676, 0.5442], ["Ga", 0.3343, 0.0013, 0.546], ["Ga", 0.1672, 0.1656, 0.5452], ["Ga", 0.3319, 0.4994, 0.5439], ["Ga", 0.5007, 0.8338, 0.5448], ["Ga", 0.4992, 0.3304, 0.5449], ["Ga", 0.6697, 0.6691, 0.5452], ["Ga", 0.8336, 0.001, 0.5464], ["Ga", 0.6676, 0.1666, 0.5464], ["Ga", 0.8317, 0.4992, 0.5453], ["Ga", 0.0007, 0.8342, 0.5454], ["Ga", 0.999, 0.332, 0.545], ["N", 0.0, 0.5, 0.5319], ["N", 0.1667, 0.8333, 0.5319], ["N", 0.0, 0.0, 0.5319], ["N", 0.1667, 0.3333, 0.5319], ["N", 0.3333, 0.6667, 0.5319], ["N", 0.3333, 0.1667, 0.5319], ["N", 0.5, 0.5, 0.5319], ["N", 0.6667, 0.8333, 0.5319], ["N", 0.5, 0.0, 0.5319], ["N", 0.6667, 0.3333, 0.5319], ["N", 0.8333, 0.6667, 0.5319], ["N", 0.8333, 0.1667, 0.5319], ["Ga", 0.0, 0.5, 0.49], ["Ga", 0.1667, 0.8333, 0.49], ["Ga", 0.0, 0.0, 0.49], ["Ga", 0.1667, 0.3333, 0.49], ["Ga", 0.3333, 0.6667, 0.49], ["Ga", 0.3333, 0.1667, 0.49], ["Ga", 0.5, 0.5, 0.49], ["Ga", 0.6667, 0.8333, 0.49], ["Ga", 0.5, 0.0, 0.49], ["Ga", 0.6667, 0.3333, 0.49], ["Ga", 0.8333, 0.6667, 0.49], ["Ga", 0.8333, 0.1667, 0.49], ["N", 0.1667, 0.6667, 0.4763], ["N", 0.3333, 1.0, 0.4763], ["N", 0.1667, 0.1667, 0.4763], ["N", 0.3333, 0.5, 0.4763], ["N", 0.5, 0.8333, 0.4763], ["N", 0.5, 0.3333, 0.4763], ["N", 0.6667, 0.6667, 0.4763], ["N", 0.8333, 1.0, 0.4763], ["N", 0.6667, 0.1667, 0.4763], ["N", 0.8333, 0.5, 0.4763], ["N", 0.0, 0.8333, 0.4763], ["N", 1.0, 0.3333, 0.4763], ["Ga", 0.1667, 0.6667, 0.4343], ["Ga", 0.3333, 1.0, 0.4343], ["Ga", 0.1667, 0.1667, 0.4343], ["Ga", 0.3333, 0.5, 0.4343], ["Ga", 0.5, 0.8333, 0.4343], ["Ga", 0.5, 0.3333, 0.4343], ["Ga", 0.6667, 0.6667, 0.4343], ["Ga", 0.8333, 1.0, 0.4343], ["Ga", 0.6667, 0.1667, 0.4343], ["Ga", 0.8333, 0.5, 0.4343], ["Ga", 0.0, 0.8333, 0.4343], ["Ga", 1.0, 0.3333, 0.4343], ["N", 0.0, 0.5, 0.4206], ["N", 0.1667, 0.8333, 0.4206], ["N", 0.0, 0.0, 0.4206], ["N", 0.1667, 0.3333, 0.4206], ["N", 0.3333, 0.6667, 0.4206], ["N", 0.3333, 0.1667, 0.4206], ["N", 0.5, 0.5, 0.4206], ["N", 0.6667, 0.8333, 0.4206], ["N", 0.5, 0.0, 0.4206], ["N", 0.6667, 0.3333, 0.4206], ["N", 0.8333, 0.6667, 0.4206], ["N", 0.8333, 0.1667, 0.4206], ["Ga", 0.0, 0.5, 0.3787], ["Ga", 0.1667, 0.8333, 0.3787], ["Ga", 0.0, 0.0, 0.3787], ["Ga", 0.1667, 0.3333, 0.3787], ["Ga", 0.3333, 0.6667, 0.3787], ["Ga", 0.3333, 0.1667, 0.3787], ["Ga", 0.5, 0.5, 0.3787], ["Ga", 0.6667, 0.8333, 0.3787], ["Ga", 0.5, 0.0, 0.3787], ["Ga", 0.6667, 0.3333, 0.3787], ["Ga", 0.8333, 0.6667, 0.3787], ["Ga", 0.8333, 0.1667, 0.3787], ["N", 0.1667, 0.6667, 0.3649], ["N", 0.3333, 1.0, 0.3649], ["N", 0.1667, 0.1667, 0.3649], ["N", 0.3333, 0.5, 0.3649], ["N", 0.5, 0.8333, 0.3649], ["N", 0.5, 0.3333, 0.3649], ["N", 0.6667, 0.6667, 0.3649], ["N", 0.8333, 1.0, 0.3649], ["N", 0.6667, 0.1667, 0.3649], ["N", 0.8333, 0.5, 0.3649], ["N", 0.0, 0.8333, 0.3649], ["N", 1.0, 0.3333, 0.3649], ["H", 0.3333, 1.0, 0.3431], ["H", 0.1667, 0.1667, 0.3431], ["H", 0.3333, 0.5, 0.3431], ["H", 0.5, 0.8333, 0.3431], ["H", 0.6667, 0.6667, 0.3431], ["H", 0.6667, 0.1667, 0.3431], ["H", 0.8333, 0.5, 0.3431], ["H", 0.0, 0.8333, 0.3431], ["H", 1.0, 0.3333, 0.3431], ["Ga", 0.0014, 0.4992, 0.0035], ["Ga", 0.1603, 0.8309, 0.9993], ["Ga", 0.0052, 0.0023, 0.9997], ["Ga", 0.167, 0.3325, 0.9995], ["Ga", 0.3312, 0.6657, 0.9994], ["Ga", 0.3431, 0.1858, 0.9997], ["Ga", 0.4799, 0.4721, 0.0015], ["Ga", 0.6527, 0.8204, 0.9994], ["Ga", 0.5, 0.004, 1.0], ["Ga", 0.6738, 0.3325, 0.0011], ["Ga", 0.8292, 0.6669, 0.9989], ["Ga", 0.8344, 0.1633, 0.0022], ["N", 0.1686, 0.6686, 0.0139], ["N", 0.3299, 0.0046, 0.0113], ["N", 0.1664, 0.1679, 0.0143], ["N", 0.3286, 0.4999, 0.0138], ["N", 0.4957, 0.834, 0.0132], ["N", 0.5123, 0.3302, 0.0177], ["N", 0.6539, 0.654, 0.0121], ["N", 0.8273, 0.9894, 0.0116], ["N", 0.6687, 0.1637, 0.0143], ["N", 0.8364, 0.5044, 0.0139], ["N", 0.9956, 0.8321, 0.0134], ["N", 0.0002, 0.3301, 0.0151], ["Ga", 0.1678, 0.6676, 0.0559], ["Ga", 0.3328, 0.0013, 0.0547], ["Ga", 0.1669, 0.1671, 0.0558], ["Ga", 0.3325, 0.5001, 0.0558], ["Ga", 0.4996, 0.8335, 0.0555], ["Ga", 0.5014, 0.3327, 0.0576], ["Ga", 0.6651, 0.6644, 0.055], ["Ga", 0.8327, 0.998, 0.0552], ["Ga", 0.6666, 0.1667, 0.0561], ["Ga", 0.8329, 0.5007, 0.0559], ["Ga", 0.9995, 0.833, 0.0554], ["Ga", 0.0007, 0.3328, 0.0565], ["N", 0.0, 0.5, 0.0694], ["N", 0.1667, 0.8333, 0.0694], ["N", 0.0, 0.0, 0.0694], ["N", 0.1667, 0.3333, 0.0694], ["N", 0.3333, 0.6667, 0.0694], ["N", 0.3333, 0.1667, 0.0694], ["N", 0.5, 0.5, 0.0694], ["N", 0.6667, 0.8333, 0.0694], ["N", 0.5, 0.0, 0.0694], ["N", 0.6667, 0.3333, 0.0694], ["N", 0.8333, 0.6667, 0.0694], ["N", 0.8333, 0.1667, 0.0694], ["Ga", 0.0, 0.5, 0.1113], ["Ga", 0.1667, 0.8333, 0.1113], ["Ga", 0.0, 0.0, 0.1113], ["Ga", 0.1667, 0.3333, 0.1113], ["Ga", 0.3333, 0.6667, 0.1113], ["Ga", 0.3333, 0.1667, 0.1113], ["Ga", 0.5, 0.5, 0.1113], ["Ga", 0.6667, 0.8333, 0.1113], ["Ga", 0.5, 0.0, 0.1113], ["Ga", 0.6667, 0.3333, 0.1113], ["Ga", 0.8333, 0.6667, 0.1113], ["Ga", 0.8333, 0.1667, 0.1113], ["N", 0.1667, 0.6667, 0.125], ["N", 0.3333, 1.0, 0.125], ["N", 0.1667, 0.1667, 0.125], ["N", 0.3333, 0.5, 0.125], ["N", 0.5, 0.8333, 0.125], ["N", 0.5, 0.3333, 0.125], ["N", 0.6667, 0.6667, 0.125], ["N", 0.8333, 1.0, 0.125], ["N", 0.6667, 0.1667, 0.125], ["N", 0.8333, 0.5, 0.125], ["N", 0.0, 0.8333, 0.125], ["N", 1.0, 0.3333, 0.125], ["Ga", 0.1667, 0.6667, 0.167], ["Ga", 0.3333, 1.0, 0.167], ["Ga", 0.1667, 0.1667, 0.167], ["Ga", 0.3333, 0.5, 0.167], ["Ga", 0.5, 0.8333, 0.167], ["Ga", 0.5, 0.3333, 0.167], ["Ga", 0.6667, 0.6667, 0.167], ["Ga", 0.8333, 1.0, 0.167], ["Ga", 0.6667, 0.1667, 0.167], ["Ga", 0.8333, 0.5, 0.167], ["Ga", 0.0, 0.8333, 0.167], ["Ga", 1.0, 0.3333, 0.167], ["N", 0.0, 0.5, 0.1807], ["N", 0.1667, 0.8333, 0.1807], ["N", 0.0, 0.0, 0.1807], ["N", 0.1667, 0.3333, 0.1807], ["N", 0.3333, 0.6667, 0.1807], ["N", 0.3333, 0.1667, 0.1807], ["N", 0.5, 0.5, 0.1807], ["N", 0.6667, 0.8333, 0.1807], ["N", 0.5, 0.0, 0.1807], ["N", 0.6667, 0.3333, 0.1807], ["N", 0.8333, 0.6667, 0.1807], ["N", 0.8333, 0.1667, 0.1807], ["Ga", 0.0, 0.5, 0.2226], ["Ga", 0.1667, 0.8333, 0.2226], ["Ga", 0.0, 0.0, 0.2226], ["Ga", 0.1667, 0.3333, 0.2226], ["Ga", 0.3333, 0.6667, 0.2226], ["Ga", 0.3333, 0.1667, 0.2226], ["Ga", 0.5, 0.5, 0.2226], ["Ga", 0.6667, 0.8333, 0.2226], ["Ga", 0.5, 0.0, 0.2226], ["Ga", 0.6667, 0.3333, 0.2226], ["Ga", 0.8333, 0.6667, 0.2226], ["Ga", 0.8333, 0.1667, 0.2226], ["N", 0.1667, 0.6667, 0.2364], ["N", 0.3333, 1.0, 0.2364], ["N", 0.1667, 0.1667, 0.2364], ["N", 0.3333, 0.5, 0.2364], ["N", 0.5, 0.8333, 0.2364], ["N", 0.5, 0.3333, 0.2364], ["N", 0.6667, 0.6667, 0.2364], ["N", 0.8333, 1.0, 0.2364], ["N", 0.6667, 0.1667, 0.2364], ["N", 0.8333, 0.5, 0.2364], ["N", 0.0, 0.8333, 0.2364], ["N", 1.0, 0.3333, 0.2364], ["H", 0.3333, 1.0, 0.2582], ["H", 0.1667, 0.1667, 0.2582], ["H", 0.3333, 0.5, 0.2582], ["H", 0.5, 0.8333, 0.2582], ["H", 0.6667, 0.6667, 0.2582], ["H", 0.6667, 0.1667, 0.2582], ["H", 0.8333, 0.5, 0.2582], ["H", 0.0, 0.8333, 0.2582], ["H", 1.0, 0.3333, 0.2582], ["O", 0.3418, 0.6518, 0.6367], ["O", 0.4755, 0.5701, 0.9233], ["La", 0.7869, 0.7309, 0.6818], ["Si", 0.9822, 0.4708, 0.805], ["La", 0.697, 0.0492, 0.676], ["O", 0.0531, 0.8815, 0.7053], ["Si", 0.8244, 0.4784, 0.7147], ["O", 0.2875, 0.0362, 0.7943], ["Si", 0.0515, 0.7945, 0.7347], ["La", 0.6828, 0.1704, 0.9288], ["La", 0.2228, 0.2126, 0.9329], ["La", 0.2354, 0.3727, 0.7957], ["O", 0.9539, 0.805, 0.9043], ["O", 0.8934, 0.3749, 0.7128], ["O", 0.3872, 0.1887, 0.8567], ["O", 0.6558, 0.7619, 0.7591], ["O", 0.4063, 0.8087, 0.8271], ["La", 0.6452, 0.174, 0.7432], ["O", 0.0167, 0.5282, 0.6357], ["O", 0.8174, 0.7448, 0.8133], ["O", 0.5759, 0.0893, 0.7891], ["O", 0.5103, 0.0195, 0.9601], ["O", 0.49, 0.9445, 0.6393], ["O", 0.0415, 0.45, 0.8366], ["La", 0.8052, 0.5898, 0.7801], ["N", 0.828, 0.0684, 0.7565], ["O", 0.5514, 0.1211, 0.6946], ["O", 0.8598, 0.1874, 0.962], ["O", 0.1658, 0.3129, 0.6377], ["O", 0.0901, 0.6553, 0.6825], ["O", 0.7522, 0.5019, 0.9024], ["O", 0.3447, 0.6755, 0.9589], ["N", 0.0579, 0.646, 0.7981], ["O", 0.7223, 0.9386, 0.826], ["La", 0.6035, 0.931, 0.8682], ["O", 0.132, 0.3378, 0.9589], ["O", 0.2237, 0.4956, 0.7094], ["La", 0.1758, 0.7145, 0.8439], ["O", 0.6145, 0.3199, 0.6393], ["O", 0.6272, 0.8137, 0.6421], ["O", 0.8155, 0.6724, 0.959], ["N", 0.2394, 0.0011, 0.9009], ["O", 0.0237, 0.0457, 0.8906], ["O", 0.0334, 0.3868, 0.7825], ["La", 0.3675, 0.8714, 0.7782], ["O", 0.0203, 0.0263, 0.6401], ["Si", 0.3943, 0.1317, 0.8881], ["Si", 0.7051, 0.9135, 0.7424], ["N", 0.3872, 0.3293, 0.9695], ["N", 0.9223, 0.6238, 0.7341], ["Si", 0.0807, 0.9364, 0.8865], ["O", 0.7634, 0.1876, 0.8557], ["O", 0.7702, 0.0322, 0.9048], ["O", 0.0028, 0.8661, 0.7599], ["O", 0.0015, 0.4762, 0.9639], ["O", 0.6919, 0.3354, 0.9614], ["O", 0.4513, 0.8029, 0.6839], ["La", 0.7985, 0.6921, 0.862], ["O", 0.1745, 0.818, 0.6392], ["O", 0.8509, 0.1939, 0.6431], ["La", 0.5378, 0.3346, 0.6808], ["O", 0.0495, 0.1729, 0.8222], ["Si", 0.4688, 0.7909, 0.65], ["La", 0.1119, 0.5529, 0.7439], ["O", 0.655, 0.4609, 0.8455], ["La", 0.0718, 0.4125, 0.6728], ["La", 0.6011, 0.4657, 0.9416], ["Si", 0.0409, 0.6729, 0.6512], ["La", 0.8439, 0.9083, 0.933], ["La", 0.5642, 0.7216, 0.8092], ["O", 0.1318, 0.1926, 0.6858], ["O", 0.0652, 0.8789, 0.8532], ["La", 0.3026, 0.9147, 0.6942], ["O", 0.3969, 0.4968, 0.8272], ["N", 0.7618, 0.9051, 0.7077], ["La", 0.0379, 0.9633, 0.8068], ["O", 0.5616, 0.5633, 0.6901], ["O", 0.3385, 0.6148, 0.7686], ["Si", 0.3286, 0.1543, 0.7685], ["O", 0.9475, 0.3405, 0.9164], ["O", 0.9036, 0.6874, 0.6405], ["N", 0.8037, 0.3858, 0.8035], ["O", 0.4503, 0.2684, 0.9093], ["La", 0.4576, 0.6474, 0.7214], ["O", 0.7811, 0.5072, 0.6836], ["O", 0.6192, 0.791, 0.9583], ["La", 0.8283, 0.412, 0.8643], ["La", 0.3277, 0.8774, 0.9325], ["Si", 0.476, 0.7023, 0.9381], ["La", 0.962, 0.6169, 0.9301], ["La", 0.0019, 0.225, 0.8725], ["O", 0.0311, 0.0287, 0.9603], ["La", 0.0138, 0.0626, 0.7274], ["O", 0.1878, 0.1675, 0.7643], ["O", 0.3874, 0.1099, 0.7411], ["O", 0.3012, 0.1747, 0.6436], ["Si", 0.9905, 0.337, 0.9498], ["O", 0.036, 0.6172, 0.8819], ["O", 0.6766, 0.3932, 0.7325], ["La", 0.8222, 0.1493, 0.8042], ["O", 0.5508, 0.9116, 0.7397], ["O", 0.6067, 0.7062, 0.8632], ["N", 0.2105, 0.8037, 0.7373], ["O", 0.2198, 0.3355, 0.8905], ["La", 0.4406, 0.4531, 0.8724], ["O", 0.1383, 0.7971, 0.9604], ["O", 0.4997, 0.0678, 0.8916], ["La", 0.5427, 0.2433, 0.8191], ["O", 0.4703, 0.7977, 0.9119], ["O", 0.4417, 0.3068, 0.7822], ["Si", 0.1526, 0.1695, 0.6526]]}, "structure_after_r2scan": {"lattice_angstrom": [[9.567, 5.524, 0.0], [-9.567, 5.524, 0.0], [0.0, 0.0, 46.662]], "sites_fractional": [["Ga", 0.9991, 0.5001, 0.5977], ["Ga", 0.1717, 0.8385, 0.6001], ["Ga", 0.9999, 0.001, 0.601], ["Ga", 0.1662, 0.331, 0.5978], ["Ga", 0.3286, 0.6638, 0.5982], ["Ga", 0.3323, 0.1694, 0.6047], ["Ga", 0.501, 0.4992, 0.5949], ["Ga", 0.6635, 0.8338, 0.6019], ["Ga", 0.5006, 0.9981, 0.6012], ["Ga", 0.6601, 0.3304, 0.6046], ["Ga", 0.8449, 0.6676, 0.6024], ["Ga", 0.8372, 0.1726, 0.6043], ["N", 0.1671, 0.6696, 0.5854], ["N", 0.3379, 0.0071, 0.5887], ["N", 0.1679, 0.1643, 0.5864], ["N", 0.3345, 0.4997, 0.586], ["N", 0.4992, 0.831, 0.5862], ["N", 0.4945, 0.3305, 0.5871], ["N", 0.6727, 0.6683, 0.5899], ["N", 0.8304, 0.0001, 0.5889], ["N", 0.6672, 0.1672, 0.5891], ["N", 0.8273, 0.496, 0.5877], ["N", 0.0025, 0.8362, 0.5871], ["N", 0.0004, 0.3338, 0.5865], ["Ga", 0.1667, 0.6676, 0.5445], ["Ga", 0.3344, 0.0019, 0.5463], ["Ga", 0.1675, 0.1654, 0.5455], ["Ga", 0.3325, 0.4999, 0.5442], ["Ga", 0.5004, 0.8339, 0.5451], ["Ga", 0.4988, 0.3303, 0.5454], ["Ga", 0.6696, 0.6689, 0.5457], ["Ga", 0.8332, 0.001, 0.5466], ["Ga", 0.6674, 0.1672, 0.5469], ["Ga", 0.8311, 0.4989, 0.546], ["Ga", 0.0006, 0.8342, 0.5456], ["Ga", 0.9988, 0.3324, 0.5452], ["N", 0.0, 0.5, 0.5319], ["N", 0.1667, 0.8333, 0.5319], ["N", 0.0, 0.0, 0.5319], ["N", 0.1667, 0.3333, 0.5319], ["N", 0.3333, 0.6667, 0.5319], ["N", 0.3333, 0.1667, 0.5319], ["N", 0.5, 0.5, 0.5319], ["N", 0.6667, 0.8333, 0.5319], ["N", 0.5, 0.0, 0.5319], ["N", 0.6667, 0.3333, 0.5319], ["N", 0.8333, 0.6667, 0.5319], ["N", 0.8333, 0.1667, 0.5319], ["Ga", 0.0, 0.5, 0.49], ["Ga", 0.1667, 0.8333, 0.49], ["Ga", 0.0, 0.0, 0.49], ["Ga", 0.1667, 0.3333, 0.49], ["Ga", 0.3333, 0.6667, 0.49], ["Ga", 0.3333, 0.1667, 0.49], ["Ga", 0.5, 0.5, 0.49], ["Ga", 0.6667, 0.8333, 0.49], ["Ga", 0.5, 0.0, 0.49], ["Ga", 0.6667, 0.3333, 0.49], ["Ga", 0.8333, 0.6667, 0.49], ["Ga", 0.8333, 0.1667, 0.49], ["N", 0.1667, 0.6667, 0.4763], ["N", 0.3333, 1.0, 0.4763], ["N", 0.1667, 0.1667, 0.4763], ["N", 0.3333, 0.5, 0.4763], ["N", 0.5, 0.8333, 0.4763], ["N", 0.5, 0.3333, 0.4763], ["N", 0.6667, 0.6667, 0.4763], ["N", 0.8333, 1.0, 0.4763], ["N", 0.6667, 0.1667, 0.4763], ["N", 0.8333, 0.5, 0.4763], ["N", 0.0, 0.8333, 0.4763], ["N", 1.0, 0.3333, 0.4763], ["Ga", 0.1667, 0.6667, 0.4343], ["Ga", 0.3333, 1.0, 0.4343], ["Ga", 0.1667, 0.1667, 0.4343], ["Ga", 0.3333, 0.5, 0.4343], ["Ga", 0.5, 0.8333, 0.4343], ["Ga", 0.5, 0.3333, 0.4343], ["Ga", 0.6667, 0.6667, 0.4343], ["Ga", 0.8333, 1.0, 0.4343], ["Ga", 0.6667, 0.1667, 0.4343], ["Ga", 0.8333, 0.5, 0.4343], ["Ga", 0.0, 0.8333, 0.4343], ["Ga", 1.0, 0.3333, 0.4343], ["N", 0.0, 0.5, 0.4206], ["N", 0.1667, 0.8333, 0.4206], ["N", 0.0, 0.0, 0.4206], ["N", 0.1667, 0.3333, 0.4206], ["N", 0.3333, 0.6667, 0.4206], ["N", 0.3333, 0.1667, 0.4206], ["N", 0.5, 0.5, 0.4206], ["N", 0.6667, 0.8333, 0.4206], ["N", 0.5, 0.0, 0.4206], ["N", 0.6667, 0.3333, 0.4206], ["N", 0.8333, 0.6667, 0.4206], ["N", 0.8333, 0.1667, 0.4206], ["Ga", 0.0, 0.5, 0.3787], ["Ga", 0.1667, 0.8333, 0.3787], ["Ga", 0.0, 0.0, 0.3787], ["Ga", 0.1667, 0.3333, 0.3787], ["Ga", 0.3333, 0.6667, 0.3787], ["Ga", 0.3333, 0.1667, 0.3787], ["Ga", 0.5, 0.5, 0.3787], ["Ga", 0.6667, 0.8333, 0.3787], ["Ga", 0.5, 0.0, 0.3787], ["Ga", 0.6667, 0.3333, 0.3787], ["Ga", 0.8333, 0.6667, 0.3787], ["Ga", 0.8333, 0.1667, 0.3787], ["N", 0.1667, 0.6667, 0.3649], ["N", 0.3333, 1.0, 0.3649], ["N", 0.1667, 0.1667, 0.3649], ["N", 0.3333, 0.5, 0.3649], ["N", 0.5, 0.8333, 0.3649], ["N", 0.5, 0.3333, 0.3649], ["N", 0.6667, 0.6667, 0.3649], ["N", 0.8333, 1.0, 0.3649], ["N", 0.6667, 0.1667, 0.3649], ["N", 0.8333, 0.5, 0.3649], ["N", 0.0, 0.8333, 0.3649], ["N", 1.0, 0.3333, 0.3649], ["H", 0.3333, 1.0, 0.3431], ["H", 0.1667, 0.1667, 0.3431], ["H", 0.3333, 0.5, 0.3431], ["H", 0.5, 0.8333, 0.3431], ["H", 0.6667, 0.6667, 0.3431], ["H", 0.6667, 0.1667, 0.3431], ["H", 0.8333, 0.5, 0.3431], ["H", 0.0, 0.8333, 0.3431], ["H", 1.0, 0.3333, 0.3431], ["Ga", 0.0022, 0.5011, 0.0033], ["Ga", 0.1632, 0.8317, 0.9988], ["Ga", 0.0084, 0.0046, 0.999], ["Ga", 0.1692, 0.3346, 0.0006], ["Ga", 0.3343, 0.6676, 0.9994], ["Ga", 0.3454, 0.1869, 0.9993], ["Ga", 0.4831, 0.4736, 0.0008], ["Ga", 0.6562, 0.8236, 0.9994], ["Ga", 0.5043, 0.0064, 0.9997], ["Ga", 0.6722, 0.3322, 0.0028], ["Ga", 0.8311, 0.6664, 0.998], ["Ga", 0.8368, 0.1662, 0.0022], ["N", 0.1706, 0.6692, 0.0139], ["N", 0.3326, 0.0056, 0.0113], ["N", 0.169, 0.1697, 0.0144], ["N", 0.3323, 0.5017, 0.0139], ["N", 0.4985, 0.8355, 0.0135], ["N", 0.5109, 0.3313, 0.0183], ["N", 0.657, 0.656, 0.0118], ["N", 0.8307, 0.9923, 0.0118], ["N", 0.6714, 0.1645, 0.0152], ["N", 0.8377, 0.5055, 0.0144], ["N", 0.9976, 0.833, 0.0129], ["N", 0.0023, 0.333, 0.0154], ["Ga", 0.168, 0.6678, 0.0556], ["Ga", 0.3332, 0.0017, 0.0542], ["Ga", 0.1671, 0.167, 0.0556], ["Ga", 0.3331, 0.5005, 0.0556], ["Ga", 0.4998, 0.8339, 0.0553], ["Ga", 0.5008, 0.3329, 0.0578], ["Ga", 0.6653, 0.6644, 0.0545], ["Ga", 0.833, 0.9982, 0.0548], ["Ga", 0.6668, 0.1663, 0.0563], ["Ga", 0.8334, 0.5014, 0.0558], ["Ga", 0.9995, 0.8331, 0.0548], ["Ga", 0.0007, 0.3332, 0.0565], ["N", 0.0, 0.5, 0.0694], ["N", 0.1667, 0.8333, 0.0694], ["N", 0.0, 0.0, 0.0694], ["N", 0.1667, 0.3333, 0.0694], ["N", 0.3333, 0.6667, 0.0694], ["N", 0.3333, 0.1667, 0.0694], ["N", 0.5, 0.5, 0.0694], ["N", 0.6667, 0.8333, 0.0694], ["N", 0.5, 0.0, 0.0694], ["N", 0.6667, 0.3333, 0.0694], ["N", 0.8333, 0.6667, 0.0694], ["N", 0.8333, 0.1667, 0.0694], ["Ga", 0.0, 0.5, 0.1113], ["Ga", 0.1667, 0.8333, 0.1113], ["Ga", 0.0, 0.0, 0.1113], ["Ga", 0.1667, 0.3333, 0.1113], ["Ga", 0.3333, 0.6667, 0.1113], ["Ga", 0.3333, 0.1667, 0.1113], ["Ga", 0.5, 0.5, 0.1113], ["Ga", 0.6667, 0.8333, 0.1113], ["Ga", 0.5, 0.0, 0.1113], ["Ga", 0.6667, 0.3333, 0.1113], ["Ga", 0.8333, 0.6667, 0.1113], ["Ga", 0.8333, 0.1667, 0.1113], ["N", 0.1667, 0.6667, 0.125], ["N", 0.3333, 1.0, 0.125], ["N", 0.1667, 0.1667, 0.125], ["N", 0.3333, 0.5, 0.125], ["N", 0.5, 0.8333, 0.125], ["N", 0.5, 0.3333, 0.125], ["N", 0.6667, 0.6667, 0.125], ["N", 0.8333, 1.0, 0.125], ["N", 0.6667, 0.1667, 0.125], ["N", 0.8333, 0.5, 0.125], ["N", 0.0, 0.8333, 0.125], ["N", 1.0, 0.3333, 0.125], ["Ga", 0.1667, 0.6667, 0.167], ["Ga", 0.3333, 1.0, 0.167], ["Ga", 0.1667, 0.1667, 0.167], ["Ga", 0.3333, 0.5, 0.167], ["Ga", 0.5, 0.8333, 0.167], ["Ga", 0.5, 0.3333, 0.167], ["Ga", 0.6667, 0.6667, 0.167], ["Ga", 0.8333, 1.0, 0.167], ["Ga", 0.6667, 0.1667, 0.167], ["Ga", 0.8333, 0.5, 0.167], ["Ga", 0.0, 0.8333, 0.167], ["Ga", 1.0, 0.3333, 0.167], ["N", 0.0, 0.5, 0.1807], ["N", 0.1667, 0.8333, 0.1807], ["N", 0.0, 0.0, 0.1807], ["N", 0.1667, 0.3333, 0.1807], ["N", 0.3333, 0.6667, 0.1807], ["N", 0.3333, 0.1667, 0.1807], ["N", 0.5, 0.5, 0.1807], ["N", 0.6667, 0.8333, 0.1807], ["N", 0.5, 0.0, 0.1807], ["N", 0.6667, 0.3333, 0.1807], ["N", 0.8333, 0.6667, 0.1807], ["N", 0.8333, 0.1667, 0.1807], ["Ga", 0.0, 0.5, 0.2226], ["Ga", 0.1667, 0.8333, 0.2226], ["Ga", 0.0, 0.0, 0.2226], ["Ga", 0.1667, 0.3333, 0.2226], ["Ga", 0.3333, 0.6667, 0.2226], ["Ga", 0.3333, 0.1667, 0.2226], ["Ga", 0.5, 0.5, 0.2226], ["Ga", 0.6667, 0.8333, 0.2226], ["Ga", 0.5, 0.0, 0.2226], ["Ga", 0.6667, 0.3333, 0.2226], ["Ga", 0.8333, 0.6667, 0.2226], ["Ga", 0.8333, 0.1667, 0.2226], ["N", 0.1667, 0.6667, 0.2364], ["N", 0.3333, 1.0, 0.2364], ["N", 0.1667, 0.1667, 0.2364], ["N", 0.3333, 0.5, 0.2364], ["N", 0.5, 0.8333, 0.2364], ["N", 0.5, 0.3333, 0.2364], ["N", 0.6667, 0.6667, 0.2364], ["N", 0.8333, 1.0, 0.2364], ["N", 0.6667, 0.1667, 0.2364], ["N", 0.8333, 0.5, 0.2364], ["N", 0.0, 0.8333, 0.2364], ["N", 1.0, 0.3333, 0.2364], ["H", 0.3333, 1.0, 0.2582], ["H", 0.1667, 0.1667, 0.2582], ["H", 0.3333, 0.5, 0.2582], ["H", 0.5, 0.8333, 0.2582], ["H", 0.6667, 0.6667, 0.2582], ["H", 0.6667, 0.1667, 0.2582], ["H", 0.8333, 0.5, 0.2582], ["H", 0.0, 0.8333, 0.2582], ["H", 1.0, 0.3333, 0.2582], ["O", 0.3389, 0.6533, 0.6375], ["O", 0.49, 0.5814, 0.9244], ["La", 0.7934, 0.7332, 0.6836], ["Si", 0.9742, 0.4931, 0.803], ["La", 0.7008, 0.047, 0.6754], ["O", 0.0592, 0.8982, 0.7022], ["Si", 0.8365, 0.4899, 0.7136], ["O", 0.3051, 0.079, 0.7857], ["Si", 0.0609, 0.8152, 0.7317], ["La", 0.7025, 0.1961, 0.9283], ["La", 0.229, 0.2255, 0.931], ["La", 0.223, 0.3932, 0.7944], ["O", 0.9524, 0.8166, 0.9024], ["O", 0.911, 0.3913, 0.713], ["O", 0.4082, 0.1673, 0.8518], ["O", 0.6668, 0.7601, 0.7587], ["O", 0.396, 0.8186, 0.8254], ["La", 0.6859, 0.1906, 0.7426], ["O", 0.0191, 0.5325, 0.6361], ["O", 0.831, 0.7769, 0.8108], ["O", 0.5827, 0.1246, 0.7861], ["O", 0.522, 0.0263, 0.9605], ["O", 0.4855, 0.9458, 0.6397], ["O", 0.0379, 0.4659, 0.8336], ["La", 0.8108, 0.6259, 0.7754], ["N", 0.8367, 0.0714, 0.7578], ["O", 0.5657, 0.1246, 0.6971], ["O", 0.8696, 0.1958, 0.9625], ["O", 0.1707, 0.3189, 0.6366], ["O", 0.0928, 0.6628, 0.6827], ["O", 0.7616, 0.4346, 0.91], ["O", 0.3525, 0.6814, 0.9594], ["N", 0.0606, 0.6689, 0.7957], ["O", 0.6991, 0.9497, 0.8226], ["La", 0.6045, 0.947, 0.8675], ["O", 0.1439, 0.3492, 0.9607], ["O", 0.2308, 0.507, 0.7101], ["La", 0.1678, 0.7268, 0.8423], ["O", 0.5951, 0.3161, 0.6401], ["O", 0.6238, 0.8143, 0.642], ["O", 0.8175, 0.6644, 0.9581], ["N", 0.246, 0.0051, 0.8991], ["O", 0.0396, 0.0668, 0.8932], ["O", 0.0143, 0.4033, 0.7795], ["La", 0.3774, 0.9027, 0.7783], ["O", 0.0125, 0.0293, 0.6399], ["Si", 0.4018, 0.1364, 0.8856], ["Si", 0.7134, 0.9161, 0.7436], ["N", 0.3939, 0.3301, 0.9692], ["N", 0.9286, 0.6449, 0.7306], ["Si", 0.086, 0.9512, 0.8858], ["O", 0.774, 0.1938, 0.8551], ["O", 0.777, 0.042, 0.9034], ["O", 0.0074, 0.8826, 0.757], ["O", 0.0001, 0.4803, 0.9637], ["O", 0.6772, 0.3275, 0.9642], ["O", 0.4534, 0.8087, 0.6845], ["La", 0.8098, 0.7169, 0.8573], ["O", 0.1754, 0.8223, 0.6391], ["O", 0.8517, 0.1967, 0.6428], ["La", 0.5377, 0.3369, 0.6857], ["O", 0.0459, 0.1854, 0.8218], ["Si", 0.4665, 0.7932, 0.6506], ["La", 0.1237, 0.5801, 0.7432], ["O", 0.6438, 0.48, 0.8504], ["La", 0.0855, 0.4231, 0.6733], ["La", 0.605, 0.4587, 0.9398], ["Si", 0.0427, 0.677, 0.6514], ["La", 0.8477, 0.9221, 0.9318], ["La", 0.5523, 0.7308, 0.8075], ["O", 0.1197, 0.2052, 0.6842], ["O", 0.0698, 0.9071, 0.8516], ["La", 0.3094, 0.9367, 0.6916], ["O", 0.3915, 0.5033, 0.8261], ["N", 0.7626, 0.9087, 0.7083], ["La", 0.0517, 0.9922, 0.8037], ["O", 0.5676, 0.565, 0.6933], ["O", 0.3392, 0.6256, 0.769], ["Si", 0.3278, 0.1965, 0.7607], ["O", 0.9716, 0.3463, 0.9167], ["O", 0.905, 0.6917, 0.6409], ["N", 0.7968, 0.4176, 0.8044], ["O", 0.4436, 0.2812, 0.9038], ["La", 0.4633, 0.6559, 0.7226], ["O", 0.7818, 0.5042, 0.6826], ["O", 0.6278, 0.8021, 0.9586], ["La", 0.8121, 0.4131, 0.8621], ["La", 0.3415, 0.894, 0.9325], ["Si", 0.4842, 0.7117, 0.9384], ["La", 0.9718, 0.6265, 0.9278], ["La", 0.0068, 0.2383, 0.8728], ["O", 0.0365, 0.0355, 0.96], ["La", 0.0168, 0.0757, 0.726], ["O", 0.1765, 0.1945, 0.7633], ["O", 0.366, 0.1647, 0.7292], ["O", 0.2904, 0.1664, 0.6447], ["Si", 0.0027, 0.3454, 0.9504], ["O", 0.0004, 0.6261, 0.877], ["O", 0.6933, 0.4022, 0.7329], ["La", 0.8209, 0.1662, 0.8053], ["O", 0.5594, 0.9137, 0.7438], ["O", 0.6132, 0.7286, 0.862], ["N", 0.2225, 0.8331, 0.7356], ["O", 0.2241, 0.3565, 0.8911], ["La", 0.4435, 0.4852, 0.8728], ["O", 0.1469, 0.801, 0.96], ["O", 0.5107, 0.0818, 0.8949], ["La", 0.5384, 0.2871, 0.8126], ["O", 0.4737, 0.8025, 0.912], ["O", 0.4372, 0.3501, 0.7746], ["Si", 0.1462, 0.1724, 0.652]]}, "definitions": "The barrier for holes is the channel's valence edge less the insulator's, and that for electrons is the insulator's conduction edge less the channel's. By our own rule, the glass's valence edge passes over one filled level for every 20 anions, which in oxides usually puts it 0.2 to 0.7 eV under the highest, and with nitrogen can put it further. Its conduction edge passes over up to as many empty levels that are spread over fewer than ten atoms.", "run_times": ["r²SCAN and HSE06 on the channel's crystal (4 atoms): 11 s on 16 vCPUs (Intel Xeon).", "melt, quench and vibrations of the glass with PET-MAD, 6 runs (103 atoms): 1,411 to 2,425 s each on 4 vCPUs (AMD EPYC).", "r²SCAN relaxation of the glass in the DFT code, 6 runs (103 atoms): 121 to 479 s each on 16 vCPUs (AMD EPYC).", "levels of the glass in the DFT code, once with HSE06 and twice with dielectric-dependent PBE0, 6 runs (103 atoms): 259 to 692 s each on 16 vCPUs (AMD EPYC, Intel Xeon).", "melt and quench of the insulator on the channel with PET-MAD, 10 runs (279 atoms): 893 to 1,565 s each on 16 vCPUs (AMD EPYC, Intel Xeon).", "r²SCAN relaxation of the stack in the DFT code, 10 runs (369 atoms): 496 to 1,208 s each on 16 vCPUs (AMD EPYC, Intel Xeon)."]}